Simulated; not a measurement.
{"material": "amorphous Sr₀.₆Be₀.₄O₁ on GaN", "family": "amorphous insulators on GaN and silicon carbide", "design": {"channel": "GaN", "host": "Sr", "guest": "Be", "share": 0.4, "nitrogen": 0}, "what": "one cell of amorphous Sr₀.₆Be₀.₄O₁", "formula": "Be23Sr35O58", "method": "Quenched from the melt with the learned potential PET-MAD, which also gave the vibrations, and relaxed with its cell in r²SCAN (our DFT code). The gap with vibrations is from one snapshot, so its difference from the gap at rest is noisy. A gap is at Γ. It passes over one filled level for every 20 anions, and up to as many empty ones that are spread over fewer than ten atoms. The optical permittivity is from r²SCAN in VASP.", "check_against_measurements": {"summary": "Barriers for holes were compared with 18 photoemission values from three groups, mostly of simple oxides on GaN. A change of insulator within one group's values was 0.63 eV off, against 1.03 eV for predicting no change, but among the metal oxides alone it was hardly better than predicting no change. Barriers for electrons failed the same check (1.6 eV off, no better than no change), and oxynitrides, the interface's own dipole and the other properties are unchecked.", "properties": {"barrier for holes": {"bar": "missed, with an error in a change of 0.63 eV, where 0.5 was allowed and predicting no change gives 1.03", "least_change_taken_as_resolved": "0.65 eV"}}, "failed": {"barrier for electrons": "an error in a change of 1.63 eV, against a bar of 0.50 and 1.60 for predicting no change"}}, "caveats": ["The hybrid's gaps of these glasses can miss those of real films by about 2 eV either way. Silica's is 9.9 eV against a measured 8.9 (Afanas'ev and Stesmans, 2000), and MgO's barriers on GaN are 2.3 eV for holes and 0.1 for electrons, against a measured 1.2 and 2.8 (Supardan and colleagues, 2019)."], "caution": "Some of these results are doubtful; see the notes after them.", "quench_ps": 13.8, "partly_crystallised": false, "density_g_cm3": 3.973, "optical_permittivity_zz": 3.048, "gap_ev": {"r2scan": 3.143, "hse06": 4.154, "dielectric_dependent_pbe0": 5.561, "dielectric_dependent_pbe0_with_vibrations": 5.513}, "cations": {"Be": {"anions_around": 3.304, "median_bond_angstrom": 1.568}, "Sr": {"anions_around": 5.943, "median_bond_angstrom": 2.536}}, "largest_force_left_ev_angstrom": 0.05, "structure_from_learned_potential": {"lattice_angstrom": [[12.055, 0.0, 0.0], [0.0, 12.055, 0.0], [0.0, 0.0, 12.055]], "sites_fractional": [["O", 0.2148, 0.0787, 0.8307], ["Sr", 0.4807, 0.0328, 0.3714], ["O", 0.914, 0.5352, 0.9055], ["Be", 0.475, 0.8087, 0.528], ["Be", 0.2035, 0.1098, 0.5012], ["O", 0.7882, 0.7696, 0.8617], ["Sr", 0.0631, 0.1093, 0.6903], ["Be", 0.2231, 0.8821, 0.067], ["Be", 0.845, 0.7139, 0.2005], ["O", 0.5079, 0.2777, 0.9393], ["O", 0.8548, 0.6842, 0.0688], ["Sr", 0.7284, 0.7092, 0.4605], ["O", 0.2289, 0.7079, 0.7329], ["O", 0.2592, 0.6476, 0.4094], ["Sr", 0.2231, 0.1301, 0.0553], ["O", 0.7358, 0.7538, 0.2491], ["O", 0.2651, 0.5971, 0.0855], ["Sr", 0.865, 0.3419, 0.8221], ["O", 0.0657, 0.3735, 0.8744], ["O", 0.1682, 0.9959, 0.5481], ["O", 0.6663, 0.3828, 0.8018], ["Sr", 0.2005, 0.9779, 0.3123], ["O", 0.0275, 0.0769, 0.3322], ["Be", 0.2192, 0.5286, 0.4288], ["O", 0.5375, 0.036, 0.0949], ["O", 0.0845, 0.2257, 0.153], ["Be", 0.4157, 0.9765, 0.1522], ["Be", 0.978, 0.7463, 0.3848], ["O", 0.7436, 0.2784, 0.9889], ["Sr", 0.3569, 0.2874, 0.5813], ["Sr", 0.6261, 0.1917, 0.7274], ["Be", 0.1888, 0.653, 0.0001], ["Sr", 0.0777, 0.4008, 0.5806], ["Sr", 0.6189, 0.8497, 0.1241], ["O", 0.9399, 0.7367, 0.5044], ["Be", 0.6495, 0.9814, 0.5584], ["O", 0.2791, 0.2944, 0.8997], ["O", 0.6331, 0.0204, 0.8351], ["O", 0.9907, 0.5075, 0.1174], ["Sr", 0.8229, 0.964, 0.7888], ["Sr", 0.9543, 0.9415, 0.1795], ["O", 0.1805, 0.7778, 0.0052], ["Sr", 0.3956, 0.7372, 0.9503], ["O", 0.8576, 0.1596, 0.7291], ["Be", 0.3578, 0.766, 0.7258], ["O", 0.5337, 0.921, 0.5465], ["Be", 0.9261, 0.5761, 0.029], ["Sr", 0.42, 0.6958, 0.3], ["Sr", 0.9193, 0.314, 0.0946], ["O", 0.7448, 0.3726, 0.198], ["O", 0.3619, 0.8001, 0.5895], ["O", 0.3278, 0.1213, 0.4737], ["Sr", 0.3596, 0.9963, 0.6398], ["Be", 0.1566, 0.6163, 0.7791], ["O", 0.8762, 0.1295, 0.1754], ["O", 0.5793, 0.2113, 0.3488], ["O", 0.9352, 0.6817, 0.2824], ["O", 0.4012, 0.1893, 0.7636], ["O", 0.0732, 0.8264, 0.3557], ["Be", 0.8209, 0.7878, 0.9831], ["Sr", 0.4286, 0.4763, 0.0676], ["O", 0.9117, 0.1486, 0.5126], ["Sr", 0.6145, 0.8048, 0.731], ["O", 0.5222, 0.7072, 0.4718], ["O", 0.4545, 0.6784, 0.7604], ["O", 0.5684, 0.6874, 0.0225], ["Sr", 0.5837, 0.4149, 0.3585], ["Sr", 0.6725, 0.5788, 0.1625], ["O", 0.1915, 0.2714, 0.7141], ["Be", 0.1725, 0.3271, 0.8269], ["Sr", 0.9437, 0.9449, 0.5164], ["Be", 0.5882, 0.2117, 0.4787], ["O", 0.1393, 0.9578, 0.1217], ["O", 0.452, 0.8835, 0.2435], ["O", 0.3506, 0.0803, 0.2114], ["Sr", 0.1617, 0.882, 0.8331], ["O", 0.1249, 0.2097, 0.4897], ["O", 0.5001, 0.5325, 0.2359], ["Be", 0.7031, 0.3613, 0.0796], ["Sr", 0.4497, 0.027, 0.9073], ["Be", 0.6245, 0.3477, 0.9216], ["Sr", 0.1286, 0.6468, 0.2386], ["O", 0.6268, 0.4432, 0.0188], ["O", 0.1121, 0.4867, 0.3728], ["Sr", 0.7871, 0.1936, 0.3421], ["Sr", 0.9112, 0.476, 0.3261], ["O", 0.6374, 0.1073, 0.5314], ["O", 0.3185, 0.333, 0.1548], ["O", 0.9686, 0.2752, 0.3311], ["O", 0.277, 0.449, 0.5113], ["O", 0.7379, 0.5135, 0.417], ["O", 0.8823, 0.3462, 0.6179], ["O", 0.3445, 0.9211, 0.0488], ["Be", 0.0363, 0.508, 0.8551], ["Be", 0.4054, 0.2695, 0.8696], ["Be", 0.0088, 0.1788, 0.4251], ["Sr", 0.6844, 0.5888, 0.8748], ["O", 0.0017, 0.9052, 0.7142], ["Sr", 0.1669, 0.4164, 0.0504], ["O", 0.7203, 0.638, 0.6695], ["O", 0.5586, 0.3154, 0.547], ["O", 0.0608, 0.5506, 0.7236], ["O", 0.1433, 0.582, 0.9048], ["O", 0.7488, 0.9135, 0.597], ["Be", 0.9955, 0.1704, 0.2408], ["Be", 0.2683, 0.1886, 0.7939], ["O", 0.3703, 0.8757, 0.7994], ["Sr", 0.7209, 0.0834, 0.0241], ["Be", 0.8736, 0.2182, 0.6133], ["Sr", 0.7122, 0.4522, 0.6067], ["Sr", 0.3975, 0.5976, 0.5851], ["Sr", 0.191, 0.3023, 0.3126], ["Sr", 0.1629, 0.7773, 0.5407], ["Sr", 0.4802, 0.2202, 0.1605], ["Sr", 0.9072, 0.6955, 0.7089], ["O", 0.8137, 0.9043, 0.0356]]}, "structure_after_r2scan": {"lattice_angstrom": [[11.925, 0.026, 0.122], [0.026, 12.389, 0.103], [0.122, 0.103, 11.891]], "sites_fractional": [["O", 0.2165, 0.0743, 0.8271], ["Sr", 0.483, 0.0362, 0.3687], ["O", 0.9082, 0.5315, 0.9097], ["Be", 0.4747, 0.8145, 0.527], ["Be", 0.2109, 0.1114, 0.4943], ["O", 0.7881, 0.7694, 0.8601], ["Sr", 0.064, 0.105, 0.6832], ["Be", 0.2212, 0.8784, 0.065], ["Be", 0.8523, 0.7148, 0.2013], ["O", 0.5064, 0.2835, 0.9423], ["O", 0.8634, 0.6875, 0.0688], ["Sr", 0.7333, 0.7045, 0.4562], ["O", 0.221, 0.712, 0.7315], ["O", 0.2565, 0.6449, 0.4137], ["Sr", 0.2144, 0.1226, 0.049], ["O", 0.7442, 0.7645, 0.2471], ["O", 0.2656, 0.5946, 0.0807], ["Sr", 0.8645, 0.3402, 0.8221], ["O", 0.065, 0.3769, 0.875], ["O", 0.1738, 0.9963, 0.5335], ["O", 0.6663, 0.385, 0.8024], ["Sr", 0.1984, 0.9722, 0.3067], ["O", 0.0266, 0.0764, 0.3303], ["Be", 0.2202, 0.5264, 0.4334], ["O", 0.5369, 0.0331, 0.0963], ["O", 0.0865, 0.2278, 0.1489], ["Be", 0.4129, 0.9766, 0.1525], ["Be", 0.9763, 0.7449, 0.3831], ["O", 0.7391, 0.281, 0.9935], ["Sr", 0.3604, 0.2895, 0.5835], ["Sr", 0.6264, 0.195, 0.7274], ["Be", 0.1865, 0.6518, 0.9986], ["Sr", 0.0801, 0.3973, 0.585], ["Sr", 0.6183, 0.8506, 0.1228], ["O", 0.9399, 0.7427, 0.5059], ["Be", 0.648, 0.9826, 0.5575], ["O", 0.2741, 0.2851, 0.9037], ["O", 0.6335, 0.0291, 0.8376], ["O", 0.9922, 0.5061, 0.1206], ["Sr", 0.8195, 0.9627, 0.7893], ["Sr", 0.9477, 0.943, 0.1787], ["O", 0.1829, 0.7738, 0.0073], ["Sr", 0.3964, 0.737, 0.9529], ["O", 0.8594, 0.1605, 0.7361], ["Be", 0.3535, 0.7686, 0.725], ["O", 0.5324, 0.9239, 0.5443], ["Be", 0.9292, 0.5758, 0.0312], ["Sr", 0.4217, 0.7013, 0.306], ["Sr", 0.9197, 0.3161, 0.0954], ["O", 0.7468, 0.3762, 0.2018], ["O", 0.3587, 0.8044, 0.587], ["O", 0.3376, 0.1288, 0.4781], ["Sr", 0.3587, 0.9958, 0.6387], ["Be", 0.1508, 0.6189, 0.778], ["O", 0.8769, 0.1303, 0.1724], ["O", 0.5781, 0.2117, 0.3449], ["O", 0.9325, 0.671, 0.2897], ["O", 0.4032, 0.189, 0.7675], ["O", 0.069, 0.8242, 0.3451], ["Be", 0.8238, 0.7889, 0.9812], ["Sr", 0.4341, 0.4856, 0.0774], ["O", 0.9141, 0.1456, 0.5173], ["Sr", 0.6163, 0.7942, 0.7212], ["O", 0.5266, 0.7142, 0.4771], ["O", 0.449, 0.6808, 0.76], ["O", 0.5715, 0.6876, 0.0283], ["Sr", 0.5848, 0.4099, 0.356], ["Sr", 0.6793, 0.5815, 0.1684], ["O", 0.1888, 0.2659, 0.7163], ["Be", 0.1689, 0.3206, 0.8295], ["Sr", 0.9403, 0.9453, 0.5104], ["Be", 0.5873, 0.2092, 0.4766], ["O", 0.1322, 0.9552, 0.1095], ["O", 0.4437, 0.8868, 0.2495], ["O", 0.3439, 0.0803, 0.2048], ["Sr", 0.1571, 0.8818, 0.8361], ["O", 0.1279, 0.207, 0.4873], ["O", 0.5043, 0.542, 0.2458], ["Be", 0.7029, 0.3649, 0.0836], ["Sr", 0.4474, 0.0216, 0.9055], ["Be", 0.6244, 0.3505, 0.9249], ["Sr", 0.1292, 0.6407, 0.2406], ["O", 0.6286, 0.4466, 0.0224], ["O", 0.1146, 0.482, 0.3768], ["Sr", 0.7876, 0.1886, 0.3459], ["Sr", 0.9124, 0.4685, 0.3278], ["O", 0.6381, 0.1057, 0.5277], ["O", 0.3259, 0.3438, 0.1625], ["O", 0.9689, 0.2707, 0.3299], ["O", 0.2799, 0.4514, 0.5192], ["O", 0.7344, 0.5156, 0.414], ["O", 0.8794, 0.3415, 0.6151], ["O", 0.3444, 0.9164, 0.0508], ["Be", 0.0331, 0.5079, 0.8552], ["Be", 0.4041, 0.2665, 0.8734], ["Be", 0.0107, 0.1766, 0.4248], ["Sr", 0.6928, 0.5872, 0.8781], ["O", 0.003, 0.9076, 0.7081], ["Sr", 0.1723, 0.4166, 0.0493], ["O", 0.7243, 0.6348, 0.6692], ["O", 0.5647, 0.3109, 0.5466], ["O", 0.0579, 0.551, 0.7224], ["O", 0.1355, 0.5847, 0.9055], ["O", 0.7477, 0.9148, 0.5969], ["Be", 0.9969, 0.1689, 0.2379], ["Be", 0.2676, 0.1849, 0.7942], ["O", 0.3669, 0.8737, 0.7998], ["Sr", 0.7212, 0.087, 0.0221], ["Be", 0.8739, 0.2164, 0.6163], ["Sr", 0.7106, 0.4527, 0.6071], ["Sr", 0.3927, 0.6032, 0.5859], ["Sr", 0.1912, 0.3024, 0.3111], ["Sr", 0.1609, 0.7823, 0.5386], ["Sr", 0.4763, 0.2186, 0.1553], ["Sr", 0.9101, 0.6992, 0.7069], ["O", 0.8146, 0.9056, 0.0274]]}, "notes_on_the_results": {"known_limit": "Against 12 measured cases on GaN and SiC, ten of this method's conduction edges were within about 0.8 eV, as often high as low. MgO's was about 3 eV too low, and that of an oxide of Al and Ti 1.5 eV too high. So a change in the barrier for electrons between insulators was no better than predicting none. "}, "run_times": ["r²SCAN and HSE06 on the channel's crystal in our DFT code (4 atoms): 11 s on 16 vCPUs (Intel Xeon).", "melt, quench and vibrations of the glass with PET-MAD, 6 runs (116 atoms): 2,767 to 3,716 s each on 4 vCPUs (AMD EPYC).", "r²SCAN relaxation of the glass in our DFT code, 6 runs (116 atoms): 220 to 583 s each on 16 vCPUs (AMD EPYC, Intel Xeon).", "levels of the glass in our DFT code, once with HSE06 and twice with dielectric-dependent PBE0, 6 runs (116 atoms): 228 to 408 s each on 16 vCPUs (AMD EPYC, Intel Xeon).", "melt and quench of the insulator on the channel with PET-MAD, 10 runs (297 atoms): 1,052 to 1,552 s each on 16 vCPUs (AMD EPYC, Intel Xeon).", "r²SCAN relaxation of the stack in our DFT code, 10 runs (387 atoms): 393 to 773 s each on 16 vCPUs (AMD EPYC, Intel Xeon)."]}